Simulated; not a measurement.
{"formula": "BaFeF5", "space_group": "P2_1/c", "property": "magnetocrystalline anisotropy and orbital moments", "method": {"name": "r²SCAN with spin–orbit coupling, in the projected form, by second variation, without the spins' canting", "program": "dft", "known_error": "On insulators with first-row d³ or high-spin d⁵ ions in our tests, it missed the measured anisotropy by up to 0.35 meV per magnetic atom. On eight of those in the DFT code, second variation missed by up to 0.13 meV, which was half of that crystal's measured value, and gave the wrong sign for one with a tiny anisotropy. r²SCAN has no unique form for spins that can tilt. On 60 random magnets with small cells, in the DFT code but with older PAW data and coarser k-meshes, the spin–orbit part in its multicollinear form, which we trust less, differed from the projected form's by a median of 21%, and had the other sign for 6."}, "notes": ["These values belong to the calculated collinear order, which may well not be the real one, and another order would have others.", "The anisotropy is for 0 K, and includes the dipolar energy. We haven't tested the orbital moments against measurements.", "The remaining notes are on the crystal's structure and ground state.", "In our tests on five chlorides and bromides, the gap in r²SCAN with a U was up to 1.5 eV too narrow. We have tested no fluoride, whose gap may be several eV too narrow.", "r²SCAN+U can choose the wrong magnetic order, or give one to a crystal that really has none."], "caution": "Some of these results are doubtful; see the notes after them.", "values": {"anisotropy_constant_MJ_per_m3": 0.046, "anisotropy_energy_meV_per_magnetic_atom": 0.031, "easy_axis": "[1 0 0.97]", "hard_axis": "b", "direction_is_clear_of_the_known_error": false, "orbital_moments_μB": {"spins along [1 0 0.97]": {"Fe1": 0.011, "Fe2": 0.011}, "spins along [1 0 −0.08]": {"Fe1": 0.012, "Fe2": 0.012}}}, "structure": {"cell": {"a": 9.549, "b": 7.926, "c": 14.385, "beta": 128.03}, "sites": [["Ba", "4e", 0.1668, 0.2133, 0.3547], ["Ba", "4e", 0.2747, 0.7158, 0.5448], ["Fe", "4e", 0.2877, 0.2074, 0.6595], ["Fe", "4e", 0.3099, 0.6914, 0.3156], ["F", "4e", 0.0674, 0.2142, 0.6339], ["F", "4e", 0.1221, 0.7239, 0.1507], ["F", "4e", 0.155, 0.5558, 0.333], ["F", "4e", 0.2144, 0.6202, 0.8467], ["F", "4e", 0.2296, 0.0464, 0.5418], ["F", "4e", 0.2288, 0.1156, 0.0508], ["F", "4e", 0.3768, 0.0206, 0.7807], ["F", "4e", 0.3888, 0.1553, 0.2969], ["F", "4e", 0.4623, 0.6957, 0.7877], ["F", "4e", 0.4963, 0.6845, 0.4816]], "relaxed_in": "r²SCAN+U (U = 2.5 eV on Fe)", "starting_structure": "a measured one from the Crystallography Open Database"}, "ground_state": {"method": "r²SCAN+U", "program": "dft", "energy_above_hull_meV_per_atom": 0, "magnetic_order": "ferrimagnetic", "kind_of_order_is_decided_in_this_method": false}, "notes_on_the_results": {"notes": ["In the calculated order, spins are opposed in all of the Fe1–Fe2 pairs at 3.72 Å and in all at 3.81 Å. An element's sites are numbered as they come in the structure. The real crystal's pattern can be another.", "Spin–orbit coupling is added to the collinear state by second variation. In r²SCAN the spin moments within atomic spheres are Fe1 3.98, Fe2 −3.99, F1 0.12, F2 −0.12, F3 −0.10, F4 −0.11, F5 0.11, F6 0.12, F8 0.12, F10 −0.11 μB. This calculation leaves out the U, so its moments and gap differ from the ground state's. Without spin–orbit coupling, and on a rough k-mesh, the gap is about 2.7 eV.", "The easiest direction comes out as [1 0 0.97]. Spins along [1 0 −0.08] cost 0.0306 meV per magnetic atom more, and along b, the hardest, 0.0327. The barrier between the first two is K = 0.046 MJ/m³. K is less than semilocal functionals usually miss by in an insulator, so which direction is easier isn't settled.", "In meV per magnetic atom, the energy along [1 0 −0.08] less that along [1 0 0.97] is made of +0.0020 from spin–orbit coupling in second variation and +0.0286 from the dipolar fields between the atoms (without a sample's shape). Half the change in each element's spin–orbit energy is Ba +0.0050, Fe +0.0119, F −0.0140. That splits what two elements cause together equally between them, and would add up to the first part if second order were exact.", "Orbital moments are means over a site's atoms, projected on orthogonalised (Löwdin) atomic orbitals, in second variation, and positive where parallel to the atom's spin.", "The elements' parts nearly cancel, so second variation may be far off a self-consistent result.", "The dipolar part is summed over the spin density of the run without spin–orbit coupling. It leaves out each atom's field on itself, taking an atom to be all the points that lie nearest to it. With touching spheres as the atoms, it would be +0.0262 meV per magnetic atom, in place of +0.0286.", "In its projected form, r²SCAN sees the spin density only along the direction that is being tested, so a tilt of the spins away from that direction has no exchange field. Symmetry lets the spins cant when they lie along some of these directions. The projected form leaves out the energy of that canting, which can exceed the whole anisotropy, and reverse its sign. Second variation in the multicollinear form, which includes canting but can also give an ion a false anisotropy, above all one of spin ½, would make the whole energy along [1 0 −0.08] less that along [1 0 0.97] +0.071 meV per magnetic atom, in place of +0.031.", "The finest k-mesh has 96 points, with a smearing of 0.05 eV. The directions are compared by their free energies at that smearing. The PAW data and the cutoff, of 627 eV, are the defaults of the DFT code.", "The remaining notes are on the crystal's structure and ground state.", "Its opposed Fe moments are equal, as in an antiferromagnet, and it counts as ferrimagnetic only because no symmetry relates their sites."]}, "run_times": {"this_property": ["r²SCAN single point (56 atoms, 12 k-points, spin-polarised): 19 s on 16 vCPUs (Intel Xeon).", "NumPy and SciPy, dipolar sum over the spin density: 75 s on 16 vCPUs (Intel Xeon).", "r²SCAN single point with force-theorem magnetic anisotropy, continued from the converged state, 3 runs (56 atoms, 12 k-points, spin-polarised): from 1.7 min to 6.6 min (96-point k-mesh for the non-self-consistent bands) on 16 vCPUs (Intel Xeon), summing to 14 min.", "Together these used 4.2 vCPU-hours."]}}